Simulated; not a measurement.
{"formula": "Bi2Te3", "space_group": "R-3m", "property": "the phonon spectrum, its stability, and the vibrational entropy and zero-point energy", "method": {"name": "harmonic phonons, starting from the crystal as relaxed in r²SCAN+rVV10", "program": "dft", "settings": {"functional": "r2SCAN"}, "run_in": "r²SCAN+rVV10", "as_run": ["Harmonic phonons with r²SCAN+rVV10, by frozen waves at 4 distinct wavevectors, interpolated by phonopy from a superlattice that is at least 8 Å across. The LO–TO splitting is from Born charges and ε∞ found by perturbation theory with r²SCAN."], "by_quantity": ["standard entropy: r²SCAN+rVV10, harmonic, at 298 K", "heat capacity: r²SCAN+rVV10, harmonic, at constant volume, at 298 K", "highest phonon at Γ without LO–TO splitting: r²SCAN+rVV10, harmonic"], "in_general": "Force constants come from frozen waves, after relaxing the crystal again if the functional is another, and the LO–TO splitting from Born charges. Anharmonicity is left out, so a structure that heat keeps stable can have imaginary modes. Soft modes depend strongly on the cell, and therefore on the functional. Nine in ten simple crystals' entropies lie within 6% of measured ones (76 tests; CRC Handbook; Robie and Hemingway, 1995). The DFT code gives the forces and Born charges. Our own scripts find the force constants and frequencies at the calculated wavevectors. phonopy interpolates between them, and the scripts sum over its modes."}, "notes": ["Harmonic phonons with r²SCAN+rVV10, by frozen waves at 4 distinct wavevectors, interpolated by phonopy from a superlattice that is at least 8 Å across. The LO–TO splitting is from Born charges and ε∞ found by perturbation theory with r²SCAN.", "Dispersion: every mode's frequency in cm⁻¹ along three lines from Γ, in the reciprocal axes of the conventional cell, up to the wave that doubles the primitive cell. A point with * is interpolated. At ζ = 0 the modes have the field of a long wave along that line. On a superlattice under 10 Å across, a low mode with * can be off by half or more, as one was in HfVGe."], "structure": {"cell": {"a": 4.393, "c": 31.47}, "sites": [["Bi", "6c", 0, 0, 0.3982], ["Te", "3a", 0, 0, 0], ["Te", "6c", 0, 0, 0.2141]], "relaxed_in": "r²SCAN+rVV10", "starting_structure": "a measured one from the Crystallography Open Database"}, "values": {"has_no_imaginary_phonon_by_r²SCAN+rVV10": true, "lowest_optical_phonon_at_Γ_(negative_if_imaginary)_by_r²SCAN+rVV10_in_cm⁻¹": 39, "highest_phonon_at_Γ_without_the_LO_shift_by_r²SCAN+rVV10_in_cm⁻¹": 146, "lowest_phonon_among_the_waves_that_double_the_cell_(negative_if_imaginary)_by_r²SCAN+rVV10_in_cm⁻¹": 15, "most_imaginary_phonon_(negative_or_0_if_there_is_none)_by_r²SCAN+rVV10_in_cm⁻¹": 0, "top_of_the_phonon_spectrum_by_r²SCAN+rVV10_in_cm⁻¹": 146, "mean_phonon_frequency_by_r²SCAN+rVV10_in_cm⁻¹": 83, "ratio_of_the_lowest_phonon_gap's_upper_edge_to_its_lower_(1_if_there_is_no_gap)_by_r²SCAN+rVV10": 1, "zero-point_energy_by_r²SCAN+rVV10_in_meV_per_atom": 15.4, "vibrational_entropy_at_298_K_by_r²SCAN+rVV10_in_J/(K·mol_of_atoms)": 50.3, "harmonic_heat_capacity_at_298_K_by_r²SCAN+rVV10_in_J/(K·mol_of_atoms)": 24.6}, "notes_on_the_results": {"notes": ["Stability: no mode is imaginary at the wavevectors that were calculated, and the interpolation finds none between them, though it can miss a weak instability to a uniform strain.", "At Γ the optical modes are at 39 (×2), 61, 65 (×2), 103 (×2), 110 (×2), 110, 136 and 146 cm⁻¹. That is without the field of a longitudinal wave, which raises no mode above the highest. The whole spectrum's top is 146 cm⁻¹.", "On the zone's boundary, where a wave doubles the cell, the lowest mode at each point is 15 cm⁻¹ at q = (0, 0, 3/2), 31 cm⁻¹ at q = (1/2, 0, 1/2) and 34 cm⁻¹ at q = (0, 1/2, 1). The softest has 62% of its kinetic energy on Bi and 38% on Te, and moves the atoms mostly perpendicular to c. Bi moves furthest. Here q is in the reciprocal axes of the conventional cell.", "The spectrum has no gap wider than 6 cm⁻¹.", "The mean frequency is 83 cm⁻¹. By element it is 69 for Bi and 92 for Te. At 298 K the root-mean-square displacement along one axis, averaged over all directions, is 0.119 Å for Bi and 0.108 Å for Te. The displacements are rough, since they rest on long waves that slide layers, chains or molecules past one another.", "The zero-point energy is 15.4 meV per atom, and the vibrational free energy, with it, is −77 meV per atom at 298 K, −265 at 600 K and −574 at 1000 K. At 298 K the entropy is 50.3 and the heat capacity at constant volume 24.6 J/(K·mol of atoms), which is 99% of 3R. These leave out anharmonicity and thermal expansion.", "Along (ζ, 0, 0), ζ = 0: 0 (×3), 39 (×2), 61, 65, 100, 103, 110 (×2), 110, 127, 136, 146; ζ = 3/8*: 35, 38, 47, 48, 58, 72, 81, 88, 95, 98, 102, 106, 112, 122, 133; ζ = 3/4*: 37, 38, 42, 43, 54, 65, 84, 97, 97, 100, 101, 114, 119, 128, 136; ζ = 9/8*: 23, 26, 34, 39, 44, 55, 77, 101, 101, 106, 107, 111, 119, 138, 141; ζ = 3/2: 34, 39, 50, 51, 56, 71, 79, 83, 96, 100, 104, 108, 109, 122, 132.", "Along (ζ, ζ, 0), ζ = 0: as above; ζ = 1/6*: 35, 41, 45, 48, 54, 65, 83, 92, 96, 99, 101, 113, 119, 127, 129; ζ = 1/4*: 39, 42, 50, 52, 59, 72, 85, 92, 93, 98, 103, 105, 108, 121, 121; ζ = 1/3*: 40, 42, 51, 51, 64, 79, 90, 90, 92, 99 (×2), 104, 105, 117, 117; ζ = 1/2: 34, 39, 50, 51, 56, 71, 79, 83, 96, 100, 104, 108, 109, 122, 132.", "Along (0, 0, ζ), ζ = 0: 0 (×3), 39 (×2), 61, 65 (×2), 103 (×2), 110 (×2), 117, 144, 146; ζ = 3/8*: 6 (×2), 8, 38 (×2), 60, 67 (×2), 103 (×2), 109 (×2), 117, 144, 146; ζ = 3/4*: 11 (×2), 15, 37 (×2), 58, 71 (×2), 104 (×2), 109 (×2), 117, 144, 146; ζ = 9/8*: 14 (×2), 20, 37 (×2), 56, 75 (×2), 104 (×2), 107 (×2), 117, 145, 146; ζ = 3/2: 15 (×2), 23, 36 (×2), 55, 77 (×2), 105 (×2), 106 (×2), 117, 145, 146."]}, "run_times": {"this_calculation": ["r²SCAN+rVV10 single point (5 atoms, 392 k-points): 62 s on 4 vCPUs (Intel Xeon).", "r²SCAN+rVV10 single point, 21 runs: from 33 s (5 atoms, 392 k-points) to 5.5 min (10 atoms, 196 k-points) on 16 vCPUs (Intel Xeon), summing to 31 min.", "r²SCAN DFPT permittivity and Born charges with their ground state (5 atoms, 338 k-points, 4,096-point k-mesh for the field's response in a reduced basis): 35 min on 32 vCPUs (Intel Xeon).", "phonopy, phonon spectrum and thermal properties from given force constants (5 atoms): 2 s on 4 vCPUs (AMD EPYC).", "phonopy, phonon dispersion from given force constants (5 atoms): 1 s on 4 vCPUs (AMD EPYC).", "Together these used 27 vCPU-hours."]}}